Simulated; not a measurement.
{"series": "A molecule breaks one of a surface atom's bonds (the etchant: HCl; the proton's relay: H₂O; the surface: amorphous SiO₂ with 4.1 OH per nm²; the site: 1; the bond: to *O (a back bond); the atom's bonds to the solid: 3)", "what_changes": "the atom's end groups", "about": "These values are gathered from the members' own records, and the series may have further members that aren't given here. A pair of members is compared in the methods that have both. The methods disagree on it if two put it in opposite orders, each by more than any stated margin, and it's otherwise too close to tell if one is within that margin. Signs are counted likewise. A percentage is null where the mean size is within the margin. Agreement between methods doesn't show that they're right.", "quantities": [{"quantity": "the barrier from the lowest earlier minimum on the surface to the saddle, in eV", "methods_and_checks": ["Plane-wave PAW DFT on slabs in VASP 6.6.1, with no zero-point terms. A learned potential proposed the structures, r²SCAN+rVV10 converged them, and any other method is a single point on those. Where 17 saddles from the same search were set against experiments, mostly for small molecules on silicon and metals, r²SCAN+rVV10's energy from the gas was off by 0.38 eV on average (70% of their mean size), and too low in 16. Against seven measured activation energies of eliminations from silanes, halodisilanes and germanes in the gas, r²SCAN+rVV10 with zero-point terms was off by 0.18 eV on average (8%), and missed our mark on the changes between like reactions (0.28 eV off, or about 100% of their mean size). On those molecules ωB97M-V (7%) and CCSD(T) (5%) met our marks. The highest step of one atom's removal didn't predict the measured activation energies of eight whole etches of Si and SiO₂, and missed our mark. Three of those, all by halogens or their atoms, had a stage for which no path to a stable product was found, and the other five were off by 0.8 eV on average (about 80%). These checks, and any counts of repeated searches, are from calculations in our DFT code, another code. The quickest 26 of 28 steps that were searched afresh in both codes had the same sort of outcome, though in one a search found only a part of the path. Their r²SCAN+rVV10 barriers and other energies differed by a mean 0.018 eV (under 2%), and by at most 0.05 eV but for two reaction energies (0.13 and 0.28 eV), whose searches probably found different products. The other 2 weren't compared. RPBE has no dispersion term, so can put a state that dispersion binds, as it does a large adsorbed molecule, far too high. The methods' agreement is therefore also counted without it. A value “on a cluster” is a hybrid's on the slab, corrected to the named method on a cluster that is cut from it, and so isn't independent of that hybrid's."], "members": [{"member": "Cl", "note": "Its own record lists a doubt.", "r²SCAN+rVV10": 1.14, "CCSD(T) on a cluster": 1.3, "HSE06-D3(BJ)": 1.17, "rev-vdW-DF2": 1.03, "RPBE": 1.35, "ωB97M-V on a cluster": 1.19}, {"member": "F", "note": "Its own record lists a doubt. It counts from a form of the surface 0.25 eV below the prepared one.", "r²SCAN+rVV10": 1.15, "CCSD(T) on a cluster": 1.21, "HSE06-D3(BJ)": 1.11, "rev-vdW-DF2": 1.04, "RPBE": 1.21, "ωB97M-V on a cluster": 1.09}], "agreement": {"margin": 0.03, "all methods but CCSD(T) on a cluster and RPBE and ωB97M-V on a cluster": {"on_each_member's_sign": {"agree": 2, "disagree": 0}, "on_each_pair's_order": {"agree": 0, "disagree": 0, "too_close_to_tell": 1}}, "all methods": {"on_each_member's_sign": {"agree": 2, "disagree": 0}, "on_each_pair's_order": {"agree": 0, "disagree": 0, "too_close_to_tell": 1}}, "HSE06-D3(BJ) against r²SCAN+rVV10": {"on_each_member's_sign": {"agree": 2, "disagree": 0}, "on_each_pair's_order": {"agree": 0, "disagree": 0, "too_close_to_tell": 1}, "mean_difference": -0.005, "mean_absolute_difference_as_percent_of_the_mean_size": 3.1, "mean_absolute_difference_in_changes_between_members_as_percent_of_their_mean_size": null}, "rev-vdW-DF2 against r²SCAN+rVV10": {"on_each_member's_sign": {"agree": 2, "disagree": 0}, "on_each_pair's_order": {"agree": 0, "disagree": 0, "too_close_to_tell": 1}, "mean_difference": -0.11, "mean_absolute_difference_as_percent_of_the_mean_size": 9.6, "mean_absolute_difference_in_changes_between_members_as_percent_of_their_mean_size": null}, "CCSD(T) on a cluster against r²SCAN+rVV10": {"on_each_member's_sign": {"agree": 2, "disagree": 0}, "on_each_pair's_order": {"agree": 0, "disagree": 0, "too_close_to_tell": 1}, "mean_difference": 0.11, "mean_absolute_difference_as_percent_of_the_mean_size": 9.6, "mean_absolute_difference_in_changes_between_members_as_percent_of_their_mean_size": null}, "RPBE against r²SCAN+rVV10": {"on_each_member's_sign": {"agree": 2, "disagree": 0}, "on_each_pair's_order": {"agree": 0, "disagree": 0, "too_close_to_tell": 1}, "mean_difference": 0.135, "mean_absolute_difference_as_percent_of_the_mean_size": 11.8, "mean_absolute_difference_in_changes_between_members_as_percent_of_their_mean_size": null}, "ωB97M-V on a cluster against r²SCAN+rVV10": {"on_each_member's_sign": {"agree": 2, "disagree": 0}, "on_each_pair's_order": {"agree": 0, "disagree": 0, "too_close_to_tell": 1}, "mean_difference": -0.005, "mean_absolute_difference_as_percent_of_the_mean_size": 4.8, "mean_absolute_difference_in_changes_between_members_as_percent_of_their_mean_size": null}}}, {"quantity": "the largest rise on the whole way from the reactants to the products, any desorption included, in eV", "methods_and_checks": ["Plane-wave PAW DFT on slabs in VASP 6.6.1, with no zero-point terms. A learned potential proposed the structures, r²SCAN+rVV10 converged them, and any other method is a single point on those. Where 17 saddles from the same search were set against experiments, mostly for small molecules on silicon and metals, r²SCAN+rVV10's energy from the gas was off by 0.38 eV on average (70% of their mean size), and too low in 16. Against seven measured activation energies of eliminations from silanes, halodisilanes and germanes in the gas, r²SCAN+rVV10 with zero-point terms was off by 0.18 eV on average (8%), and missed our mark on the changes between like reactions (0.28 eV off, or about 100% of their mean size). On those molecules ωB97M-V (7%) and CCSD(T) (5%) met our marks. The highest step of one atom's removal didn't predict the measured activation energies of eight whole etches of Si and SiO₂, and missed our mark. Three of those, all by halogens or their atoms, had a stage for which no path to a stable product was found, and the other five were off by 0.8 eV on average (about 80%). These checks, and any counts of repeated searches, are from calculations in our DFT code, another code. The quickest 26 of 28 steps that were searched afresh in both codes had the same sort of outcome, though in one a search found only a part of the path. Their r²SCAN+rVV10 barriers and other energies differed by a mean 0.018 eV (under 2%), and by at most 0.05 eV but for two reaction energies (0.13 and 0.28 eV), whose searches probably found different products. The other 2 weren't compared. RPBE has no dispersion term, so can put a state that dispersion binds, as it does a large adsorbed molecule, far too high. The methods' agreement is therefore also counted without it. A value “on a cluster” is a hybrid's on the slab, corrected to the named method on a cluster that is cut from it, and so isn't independent of that hybrid's."], "members": [{"member": "Cl", "note": "Its own record lists a doubt.", "r²SCAN+rVV10": 1.14, "CCSD(T) on a cluster": 1.3, "HSE06-D3(BJ)": 1.17, "rev-vdW-DF2": 1.03, "RPBE": 1.35, "ωB97M-V on a cluster": 1.19}, {"member": "F", "note": "Its own record lists a doubt. It counts from a form of the surface 0.25 eV below the prepared one.", "r²SCAN+rVV10": 1.15, "CCSD(T) on a cluster": 1.21, "HSE06-D3(BJ)": 1.11, "rev-vdW-DF2": 1.04, "RPBE": 1.21, "ωB97M-V on a cluster": 1.09}], "agreement": {"margin": 0.03, "all methods but CCSD(T) on a cluster and RPBE and ωB97M-V on a cluster": {"on_each_member's_sign": {"agree": 2, "disagree": 0}, "on_each_pair's_order": {"agree": 0, "disagree": 0, "too_close_to_tell": 1}}, "all methods": {"on_each_member's_sign": {"agree": 2, "disagree": 0}, "on_each_pair's_order": {"agree": 0, "disagree": 0, "too_close_to_tell": 1}}, "HSE06-D3(BJ) against r²SCAN+rVV10": {"on_each_member's_sign": {"agree": 2, "disagree": 0}, "on_each_pair's_order": {"agree": 0, "disagree": 0, "too_close_to_tell": 1}, "mean_difference": -0.005, "mean_absolute_difference_as_percent_of_the_mean_size": 3.1, "mean_absolute_difference_in_changes_between_members_as_percent_of_their_mean_size": null}, "rev-vdW-DF2 against r²SCAN+rVV10": {"on_each_member's_sign": {"agree": 2, "disagree": 0}, "on_each_pair's_order": {"agree": 0, "disagree": 0, "too_close_to_tell": 1}, "mean_difference": -0.11, "mean_absolute_difference_as_percent_of_the_mean_size": 9.6, "mean_absolute_difference_in_changes_between_members_as_percent_of_their_mean_size": null}, "CCSD(T) on a cluster against r²SCAN+rVV10": {"on_each_member's_sign": {"agree": 2, "disagree": 0}, "on_each_pair's_order": {"agree": 0, "disagree": 0, "too_close_to_tell": 1}, "mean_difference": 0.11, "mean_absolute_difference_as_percent_of_the_mean_size": 9.6, "mean_absolute_difference_in_changes_between_members_as_percent_of_their_mean_size": null}, "RPBE against r²SCAN+rVV10": {"on_each_member's_sign": {"agree": 2, "disagree": 0}, "on_each_pair's_order": {"agree": 0, "disagree": 0, "too_close_to_tell": 1}, "mean_difference": 0.135, "mean_absolute_difference_as_percent_of_the_mean_size": 11.8, "mean_absolute_difference_in_changes_between_members_as_percent_of_their_mean_size": null}, "ωB97M-V on a cluster against r²SCAN+rVV10": {"on_each_member's_sign": {"agree": 2, "disagree": 0}, "on_each_pair's_order": {"agree": 0, "disagree": 0, "too_close_to_tell": 1}, "mean_difference": -0.005, "mean_absolute_difference_as_percent_of_the_mean_size": 4.8, "mean_absolute_difference_in_changes_between_members_as_percent_of_their_mean_size": null}}}, {"quantity": "the saddle's energy from the gas, in eV", "methods_and_checks": ["Plane-wave PAW DFT on slabs in VASP 6.6.1, with no zero-point terms. A learned potential proposed the structures, r²SCAN+rVV10 converged them, and any other method is a single point on those. Where 17 saddles from the same search were set against experiments, mostly for small molecules on silicon and metals, r²SCAN+rVV10's energy from the gas was off by 0.38 eV on average (70% of their mean size), and too low in 16. Against seven measured activation energies of eliminations from silanes, halodisilanes and germanes in the gas, r²SCAN+rVV10 with zero-point terms was off by 0.18 eV on average (8%), and missed our mark on the changes between like reactions (0.28 eV off, or about 100% of their mean size). On those molecules ωB97M-V (7%) and CCSD(T) (5%) met our marks. The highest step of one atom's removal didn't predict the measured activation energies of eight whole etches of Si and SiO₂, and missed our mark. Three of those, all by halogens or their atoms, had a stage for which no path to a stable product was found, and the other five were off by 0.8 eV on average (about 80%). These checks, and any counts of repeated searches, are from calculations in our DFT code, another code. The quickest 26 of 28 steps that were searched afresh in both codes had the same sort of outcome, though in one a search found only a part of the path. Their r²SCAN+rVV10 barriers and other energies differed by a mean 0.018 eV (under 2%), and by at most 0.05 eV but for two reaction energies (0.13 and 0.28 eV), whose searches probably found different products. The other 2 weren't compared. RPBE has no dispersion term, so can put a state that dispersion binds, as it does a large adsorbed molecule, far too high. The methods' agreement is therefore also counted without it. A value “on a cluster” is a hybrid's on the slab, corrected to the named method on a cluster that is cut from it, and so isn't independent of that hybrid's."], "members": [{"member": "Cl", "note": "Its own record lists a doubt.", "r²SCAN+rVV10": 0.0, "CCSD(T) on a cluster": 0.42, "HSE06-D3(BJ)": 0.13, "rev-vdW-DF2": -0.01, "RPBE": 1.07, "ωB97M-V on a cluster": 0.25}, {"member": "F", "note": "Its own record lists a doubt. It counts from a form of the surface 0.25 eV below the prepared one.", "r²SCAN+rVV10": 0.08, "CCSD(T) on a cluster": 0.41, "HSE06-D3(BJ)": 0.16, "rev-vdW-DF2": 0.06, "RPBE": 1.07, "ωB97M-V on a cluster": 0.24}], "agreement": {"margin": 0.03, "all methods but CCSD(T) on a cluster and RPBE and ωB97M-V on a cluster": {"on_each_member's_sign": {"agree": 1, "disagree": 0, "too_close_to_tell": 1}, "on_each_pair's_order": {"agree": 0, "disagree": 0, "too_close_to_tell": 1}}, "all methods": {"on_each_member's_sign": {"agree": 1, "disagree": 0, "too_close_to_tell": 1}, "on_each_pair's_order": {"agree": 0, "disagree": 0, "too_close_to_tell": 1}}, "HSE06-D3(BJ) against r²SCAN+rVV10": {"on_each_member's_sign": {"agree": 1, "disagree": 0, "too_close_to_tell": 1}, "on_each_pair's_order": {"agree": 0, "disagree": 0, "too_close_to_tell": 1}, "mean_difference": 0.105, "mean_absolute_difference_as_percent_of_the_mean_size": 262.5, "mean_absolute_difference_in_changes_between_members_as_percent_of_their_mean_size": 62.5}, "rev-vdW-DF2 against r²SCAN+rVV10": {"on_each_member's_sign": {"agree": 1, "disagree": 0, "too_close_to_tell": 1}, "on_each_pair's_order": {"agree": 1, "disagree": 0}, "mean_difference": -0.015, "mean_absolute_difference_as_percent_of_the_mean_size": 37.5, "mean_absolute_difference_in_changes_between_members_as_percent_of_their_mean_size": 12.5}, "CCSD(T) on a cluster against r²SCAN+rVV10": {"on_each_member's_sign": {"agree": 1, "disagree": 0, "too_close_to_tell": 1}, "on_each_pair's_order": {"agree": 0, "disagree": 0, "too_close_to_tell": 1}, "mean_difference": 0.375, "mean_absolute_difference_as_percent_of_the_mean_size": 937.5, "mean_absolute_difference_in_changes_between_members_as_percent_of_their_mean_size": 112.5}, "RPBE against r²SCAN+rVV10": {"on_each_member's_sign": {"agree": 1, "disagree": 0, "too_close_to_tell": 1}, "on_each_pair's_order": {"agree": 0, "disagree": 0, "too_close_to_tell": 1}, "mean_difference": 1.03, "mean_absolute_difference_as_percent_of_the_mean_size": 2575.0, "mean_absolute_difference_in_changes_between_members_as_percent_of_their_mean_size": 100.0}, "ωB97M-V on a cluster against r²SCAN+rVV10": {"on_each_member's_sign": {"agree": 1, "disagree": 0, "too_close_to_tell": 1}, "on_each_pair's_order": {"agree": 0, "disagree": 0, "too_close_to_tell": 1}, "mean_difference": 0.205, "mean_absolute_difference_as_percent_of_the_mean_size": 512.5, "mean_absolute_difference_in_changes_between_members_as_percent_of_their_mean_size": 112.5}}}, {"quantity": "the adsorption energy, in eV", "methods_and_checks": ["Plane-wave PAW DFT on slabs in VASP 6.6.1, with no zero-point terms. A learned potential proposed the structures, r²SCAN+rVV10 converged them, and any other method is a single point on those. Where 17 saddles from the same search were set against experiments, mostly for small molecules on silicon and metals, r²SCAN+rVV10's energy from the gas was off by 0.38 eV on average (70% of their mean size), and too low in 16. Against seven measured activation energies of eliminations from silanes, halodisilanes and germanes in the gas, r²SCAN+rVV10 with zero-point terms was off by 0.18 eV on average (8%), and missed our mark on the changes between like reactions (0.28 eV off, or about 100% of their mean size). On those molecules ωB97M-V (7%) and CCSD(T) (5%) met our marks. The highest step of one atom's removal didn't predict the measured activation energies of eight whole etches of Si and SiO₂, and missed our mark. Three of those, all by halogens or their atoms, had a stage for which no path to a stable product was found, and the other five were off by 0.8 eV on average (about 80%). These checks, and any counts of repeated searches, are from calculations in our DFT code, another code. The quickest 26 of 28 steps that were searched afresh in both codes had the same sort of outcome, though in one a search found only a part of the path. Their r²SCAN+rVV10 barriers and other energies differed by a mean 0.018 eV (under 2%), and by at most 0.05 eV but for two reaction energies (0.13 and 0.28 eV), whose searches probably found different products. The other 2 weren't compared. RPBE has no dispersion term, so can put a state that dispersion binds, as it does a large adsorbed molecule, far too high. The methods' agreement is therefore also counted without it. A value “on a cluster” is a hybrid's on the slab, corrected to the named method on a cluster that is cut from it, and so isn't independent of that hybrid's."], "members": [{"member": "Cl", "note": "Its own record lists a doubt.", "r²SCAN+rVV10": -1.14, "CCSD(T) on a cluster": -0.88, "HSE06-D3(BJ)": -1.04, "rev-vdW-DF2": -1.05, "RPBE": -0.28, "ωB97M-V on a cluster": -0.94}, {"member": "F", "note": "Its own record lists a doubt. It counts from a form of the surface 0.25 eV below the prepared one.", "r²SCAN+rVV10": -1.08, "CCSD(T) on a cluster": -0.8, "HSE06-D3(BJ)": -0.95, "rev-vdW-DF2": -0.98, "RPBE": -0.13, "ωB97M-V on a cluster": -0.85}], "agreement": {"margin": 0.03, "all methods but CCSD(T) on a cluster and RPBE and ωB97M-V on a cluster": {"on_each_member's_sign": {"agree": 2, "disagree": 0}, "on_each_pair's_order": {"agree": 1, "disagree": 0}}, "all methods": {"on_each_member's_sign": {"agree": 2, "disagree": 0}, "on_each_pair's_order": {"agree": 1, "disagree": 0}}, "HSE06-D3(BJ) against r²SCAN+rVV10": {"on_each_member's_sign": {"agree": 2, "disagree": 0}, "on_each_pair's_order": {"agree": 1, "disagree": 0}, "mean_difference": 0.115, "mean_absolute_difference_as_percent_of_the_mean_size": 10.4, "mean_absolute_difference_in_changes_between_members_as_percent_of_their_mean_size": 50.0}, "rev-vdW-DF2 against r²SCAN+rVV10": {"on_each_member's_sign": {"agree": 2, "disagree": 0}, "on_each_pair's_order": {"agree": 1, "disagree": 0}, "mean_difference": 0.095, "mean_absolute_difference_as_percent_of_the_mean_size": 8.6, "mean_absolute_difference_in_changes_between_members_as_percent_of_their_mean_size": 16.7}, "CCSD(T) on a cluster against r²SCAN+rVV10": {"on_each_member's_sign": {"agree": 2, "disagree": 0}, "on_each_pair's_order": {"agree": 1, "disagree": 0}, "mean_difference": 0.27, "mean_absolute_difference_as_percent_of_the_mean_size": 24.3, "mean_absolute_difference_in_changes_between_members_as_percent_of_their_mean_size": 33.3}, "RPBE against r²SCAN+rVV10": {"on_each_member's_sign": {"agree": 2, "disagree": 0}, "on_each_pair's_order": {"agree": 1, "disagree": 0}, "mean_difference": 0.905, "mean_absolute_difference_as_percent_of_the_mean_size": 81.5, "mean_absolute_difference_in_changes_between_members_as_percent_of_their_mean_size": 150.0}, "ωB97M-V on a cluster against r²SCAN+rVV10": {"on_each_member's_sign": {"agree": 2, "disagree": 0}, "on_each_pair's_order": {"agree": 1, "disagree": 0}, "mean_difference": 0.215, "mean_absolute_difference_as_percent_of_the_mean_size": 19.4, "mean_absolute_difference_in_changes_between_members_as_percent_of_their_mean_size": 50.0}}}, {"quantity": "the reaction energy, in eV", "methods_and_checks": ["Plane-wave PAW DFT on slabs in VASP 6.6.1, with no zero-point terms. A learned potential proposed the structures, r²SCAN+rVV10 converged them, and any other method is a single point on those. Where 17 saddles from the same search were set against experiments, mostly for small molecules on silicon and metals, r²SCAN+rVV10's energy from the gas was off by 0.38 eV on average (70% of their mean size), and too low in 16. Against seven measured activation energies of eliminations from silanes, halodisilanes and germanes in the gas, r²SCAN+rVV10 with zero-point terms was off by 0.18 eV on average (8%), and missed our mark on the changes between like reactions (0.28 eV off, or about 100% of their mean size). On those molecules ωB97M-V (7%) and CCSD(T) (5%) met our marks. The highest step of one atom's removal didn't predict the measured activation energies of eight whole etches of Si and SiO₂, and missed our mark. Three of those, all by halogens or their atoms, had a stage for which no path to a stable product was found, and the other five were off by 0.8 eV on average (about 80%). These checks, and any counts of repeated searches, are from calculations in our DFT code, another code. The quickest 26 of 28 steps that were searched afresh in both codes had the same sort of outcome, though in one a search found only a part of the path. Their r²SCAN+rVV10 barriers and other energies differed by a mean 0.018 eV (under 2%), and by at most 0.05 eV but for two reaction energies (0.13 and 0.28 eV), whose searches probably found different products. The other 2 weren't compared. RPBE has no dispersion term, so can put a state that dispersion binds, as it does a large adsorbed molecule, far too high. The methods' agreement is therefore also counted without it. A value “on a cluster” is a hybrid's on the slab, corrected to the named method on a cluster that is cut from it, and so isn't independent of that hybrid's."], "members": [{"member": "Cl", "note": "Its own record lists a doubt. It's to the lowest product found. The path's own is -0.89 eV in r²SCAN+rVV10.", "r²SCAN+rVV10": -0.95, "HSE06-D3(BJ)": -0.98, "rev-vdW-DF2": -0.93, "RPBE": -0.96}, {"member": "F", "note": "Its own record lists a doubt. It counts from a form of the surface 0.25 eV below the prepared one. It's to the lowest product found. The path's own is -0.70 eV in r²SCAN+rVV10. ", "r²SCAN+rVV10": -0.84, "HSE06-D3(BJ)": -0.86, "rev-vdW-DF2": -0.83, "RPBE": -0.84}], "agreement": {"margin": 0.03, "all methods but RPBE": {"on_each_member's_sign": {"agree": 2, "disagree": 0}, "on_each_pair's_order": {"agree": 1, "disagree": 0}}, "all methods": {"on_each_member's_sign": {"agree": 2, "disagree": 0}, "on_each_pair's_order": {"agree": 1, "disagree": 0}}, "HSE06-D3(BJ) against r²SCAN+rVV10": {"on_each_member's_sign": {"agree": 2, "disagree": 0}, "on_each_pair's_order": {"agree": 1, "disagree": 0}, "mean_difference": -0.025, "mean_absolute_difference_as_percent_of_the_mean_size": 2.8, "mean_absolute_difference_in_changes_between_members_as_percent_of_their_mean_size": 9.1}, "rev-vdW-DF2 against r²SCAN+rVV10": {"on_each_member's_sign": {"agree": 2, "disagree": 0}, "on_each_pair's_order": {"agree": 1, "disagree": 0}, "mean_difference": 0.015, "mean_absolute_difference_as_percent_of_the_mean_size": 1.7, "mean_absolute_difference_in_changes_between_members_as_percent_of_their_mean_size": 9.1}, "RPBE against r²SCAN+rVV10": {"on_each_member's_sign": {"agree": 2, "disagree": 0}, "on_each_pair's_order": {"agree": 1, "disagree": 0}, "mean_difference": -0.005, "mean_absolute_difference_as_percent_of_the_mean_size": 0.6, "mean_absolute_difference_in_changes_between_members_as_percent_of_their_mean_size": 9.1}}}]}